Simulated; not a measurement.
{"material": "amorphous Zr₀.₇Ti₀.₃O₁.₂₂N₀.₅₂ on monolayer WSe₂", "family": "amorphous insulators on monolayer channels", "design": {"channel": "WSe2", "host": "Zr", "guest": "Ti", "share": 0.3, "nitrogen": 0.3}, "what": "band alignment of amorphous Zr₀.₇Ti₀.₃O₁.₂₂N₀.₅₂ and monolayer WSe₂, as the mean of 16 stacks", "method": "A stack is periodic, with one perfect trigonal prismatic sheet of 12 formula units between the two faces of a film of the insulator. The film was melted and quenched alone by the learned potential PET-MAD, with every mass set to 25 u, and four hydrogens on each face, which extra anions balance (two H₂O in an oxide). Restraints kept it within 21 Å, the anions apart, and each hydrogen on an anion near its face. That potential, with D3's dispersion, laid the sheet on the film and set the stack's height. Then r²SCAN+rVV10 relaxed its atoms for up to about eight steps at Γ, and r²SCAN at one other k-point lined up the sheet and the film's middle by the potentials at their atoms. The insulator's edges are medians over 6 cells of the glass alone, which PET-MAD quenched and r²SCAN relaxed. They are from PBE0 with 1/ε∞ of exact exchange, in one snapshot of PET-MAD's zero-point and 300 K vibrations. The sheet is cut from the 2H crystal, as r²SCAN+rVV10 relaxes that. Its edges are the free sheet's in HSE06, each moved as spin–orbit coupling moves r²SCAN's. The code is our DFT code, but for the crystal, the spin–orbit shifts and the glass's ε∞, which are VASP's. The optical permittivity is from r²SCAN in VASP.", "check_against_measurements": {"summary": "This method failed its check, against 20 barriers for holes by photoemission on MoS₂ and WS₂ of one or more layers. A change of insulator was 1.31 eV off (root mean square), where 0.5 was allowed and predicting no change gives 1.28. The values were 1.0 eV off, and the worst, one each of TiO₂ and ZnO, 2.5 eV. Three changes of channel on silica were 0.95 eV off, against 0.57. Six conduction edges by internal photoemission were from 0.4 eV too low to 1.4 eV too high. These figures are from before hydrogen was tethered to the anions in the melt. The channel's gap, which the barrier for electrons subtracts, is unchecked, as are the density, the permittivity and the bonds.", "properties": {}}, "caveats": ["The barriers rest on the dipoles of the film's faces, which the potential and the assumed amount of hydrogen set, and the standard errors leave that out. The potential feels no long-range field, and nothing keeps a film unpolarised. So a stack's barriers are for the film's middle, between faces whose own can differ by 2 eV. An insulator that is grown on a sheet may meet it quite differently, and its screening of the sheet's gap isn't included.", "A stack has a gap if r²SCAN gives it over 0.3 eV at its one k-point. The others are averaged in, and the mean is unsound if they are the majority.", "By our own rule, a cell is partly crystallised if its cations' strongest Bragg peak is over half a perfect crystal's. Glassy ones have 0.15 to 0.4 of it, and some lie between.", "The hybrid's gaps of these glasses can miss those of real films by about 2 eV either way. Silica's is 9.9 eV against a measured 8.9 (Afanas'ev and Stesmans, 2000).", "The quick quench leaves defects in some films, such as molecules of water, or silicon with under four anions."], "percent_of_stacks_with_a_gap": 100.0, "channel_gap_ev": 1.763, "values": {"electron_barrier_ev": 0.474, "hole_barrier_ev": 1.478, "insulator_gap_ev": 3.715, "density_g_cm3": 4.945, "optical_permittivity": 5.75}, "standard_errors_of_sampling": {"electron_barrier_ev": 0.081, "hole_barrier_ev": 0.078, "insulator_gap_ev": 0.056, "density_g_cm3": 0.056, "optical_permittivity": 0.104}, "standard_deviation_between_stacks_ev": 0.272, "with_the_glass_edges_from": {"r2scan": {"electron_barrier_ev": -0.015, "hole_barrier_ev": 1.036}, "hse06": {"electron_barrier_ev": 0.371, "hole_barrier_ev": 1.533}, "dielectric_dependent_pbe0_at_rest": {"electron_barrier_ev": 0.51, "hole_barrier_ev": 1.565}}, "partly_crystallised_but_counted_with_the_rest": {"stacks": "0 of 16", "cells_of_the_glass": "0 of 6"}, "estimate_for_four_sheets": {"how": "No such stack was calculated. Four free sheets' edges are placed by the potentials at their outermost sheet's atoms, in the monolayer's line-up. They are from a 6×6 k-mesh, which can widen the gap by about 0.1 eV.", "electron_barrier_ev": 0.59, "hole_barrier_ev": 1.535, "channel_gap_ev": 1.59}, "definitions": "The barrier for holes is the channel's valence edge less the insulator's, and that for electrons is the insulator's conduction edge less the channel's. By our own rule, the glass's valence edge passes over one filled level for every 20 anions, which in oxides usually puts it 0.2 to 0.7 eV under the highest, and with nitrogen can put it further. Its conduction edge passes over up to as many empty levels that are spread over fewer than ten atoms.", "run_times": ["r²SCAN and HSE06 on the channel in our DFT code, 2 runs (3 to 12 atoms): 24 to 45 s each on 16 vCPUs (AMD EPYC, Intel Xeon).", "melt, quench and vibrations of the glass with PET-MAD, 6 runs (104 atoms): 1,508 to 2,267 s each on 4 vCPUs (AMD EPYC).", "r²SCAN relaxation of the glass in our DFT code, 6 runs (104 atoms): 190 to 417 s each on 16 vCPUs (AMD EPYC).", "levels of the glass in our DFT code, once with HSE06 and twice with dielectric-dependent PBE0, 6 runs (104 atoms): 248 to 750 s each on 16 vCPUs (AMD EPYC).", "melt and quench of the film with PET-MAD, 16 runs (132 atoms): 937 to 2,242 s each on 4 vCPUs (AMD EPYC, Intel Xeon).", "relaxation of the sheet on the film with PET-MAD and D3, 16 runs (168 atoms): 488 to 747 s each on 4 vCPUs (AMD EPYC).", "r²SCAN+rVV10 relaxation of the stack in our DFT code, 16 runs (168 atoms): 100 to 163 s each on 16 vCPUs (AMD EPYC)."]}